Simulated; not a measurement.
{"title": "HF replacing NH₂ on (*N)₂(*NH)Si(NH₂), with H₂O as the proton's relay, on amorphous Si₃N₄ with 4.3 NH₂ and 4.3 NH per nm², at site 2", "sort": "exchange of an end group", "process": "chemical etching, by neutral molecules or atoms in a vacuum, with no ions, light or solvent", "equation": "(*N)₂(*NH)Si(NH₂) + HF(g) + H₂O(g) → (*N)₂(*NH)SiF + H₂O(g) + NH₃(g)", "notation": "A star marks an atom that is bound to the rest of the solid, a dot a dangling bond, and (g) one molecule or atom in the gas.", "surface": "amorphous Si₃N₄ with 4.3 NH₂ and 4.3 NH per nm². The values are those of this slab's site 2 alone, and a glass's other sites can differ widely, even with the same formula.", "molecules": ["HF, hydrogen fluoride", "H₂O, water"], "series": [{"series": "A molecule breaks one of a surface atom's bonds (the etchant: HF; the surface: amorphous Si₃N₄ with 4.3 NH₂ and 4.3 NH per nm²; the site: 2; the bond: to NH₂; the atom's end groups: (NH₂); the atom's bonds to the solid: 3)", "what_changes": "the proton's relay", "here": "H₂O"}, {"series": "A molecule breaks one of a surface atom's bonds (the etchant: HF; the proton's relay: H₂O; the atom's end groups: (NH₂); the atom's bonds to the solid: 3; the kind of bond: an end group's)", "what_changes": "the surface and its site", "here": "amorphous Si₃N₄ with 4.3 NH₂ and 4.3 NH per nm²; site 2; (*N)₂(*NH)Si(NH₂); bond to NH₂"}], "method": {"slab": "The slab was cut from a glass that learned NEP potentials quenched from the melt, and that r²SCAN+rVV10 relaxed to zero stress. Its lower part is held, and the cut bonds there are capped with H. The learned PET-MAD-S 1.6 annealed both the glass and the slab's top, and r²SCAN+rVV10 then chose among several forms. For this record DFT relaxed all but the 39 held atoms of the slab's 105 (Si₃₁N₄₆H₂₈), in a periodic cell of 10.73 by 10.87 Å at 87° (1.16 nm²) that is 25 Å high. The cell's sides and the held atoms' places were set beforehand, with our DFT code, another plane-wave PAW code.", "dft": "Plane-wave PAW DFT in VASP 6.6.1, with a cutoff of 500 eV, the Γ point alone, Gaussian smearing of 0.01 eV and a dipole correction. Each gas is one molecule in a box, at the same cutoff. The PAW datasets are VASP's F_GW_new, H_GW, N_GW_new, O_GW_new and Si, whose projectors are applied in real space on slabs. Structures were converged on r²SCAN+rVV10's own forces, to 0.03 eV/Å unless a doubt says otherwise, by our optimiser, in which a learned potential only chooses the next point. Each energy is then a single point from a fresh start, with its total moment held at a whole number. Where a closed shell on a slab had orbitals that polarise easily, or a narrow gap, a start with opposed moments was tried too, and a triplet if that won, if the gap was narrow or, in r²SCAN+rVV10, if one atom had filled and empty levels close together. A molecule with a small gap was tried at other total moments. Other methods began from r²SCAN+rVV10's moments, and on a slab kept an open shell's total. The lowest state is given, and that search can miss a lower one. The values in HSE06-D3(BJ), rev-vdW-DF2 and RPBE are such single points on r²SCAN+rVV10's structures, and not those methods' own minima or saddles. RPBE has no dispersion term, so can put a state that dispersion binds, as it does a large adsorbed molecule, far too high. Short launches in RPBE start each run, seed its spins, and print the charges of r²SCAN+rVV10's orbitals, which they then hold still. Their energies and forces, of which VASP can warn, aren't used. HSE06's exact exchange is on VASP's coarser grid (PRECFOCK = Fast), which by an estimate puts about 1% of such cases off by 0.02 to 0.05 eV, or over 10% of a small value.", "search": "Paths were searched with the potential PET-MAD (PET-MAD-S 1.6, learned from r²SCAN without spin), with D3(BJ) added. From 1 choice of reacting atoms it relaxed 337 poses with the bonds half made, tried to climb from 14 of them to saddles, and drove the bonds from 78 other starts, and found 2 paths, repeats included. 3 of the lowest paths were then tried in DFT. The record gives one that runs downhill from the gas if there is one, and otherwise the lowest, preferring those without side reactions. Each saddle has a negative curvature in DFT, and was followed down on both sides. A lower path, or another reaction altogether, may exist. Any barrier between the gas and the path's start wasn't searched for in DFT. Beside those counts, a second search from 24 new starts, with another learned potential, offered DFT one further path. The lowest product was also sought by a second search, from new starts. Adsorbed forms were then sought again, by 356 relaxations on PET-MAD, this time also keeping those in which a proton passes to a base. Some began on the nearby NH₂ groups, which was only tried for hydrogen halides. DFT relaxed 4 of the new forms. DFT also relaxed an adsorbed form that an earlier search had met on this surface, for this step or another. That gave the adsorbed complex.", "zero_point_terms": "They are harmonic, from the vibrations of 13 atoms at and around the reacting bonds, with all the others held. DFT's are from central differences of 0.03 Å, which soften the turning of an X–H, so that a free H₂'s or HF's reads up to about 200i cm⁻¹. "}, "known_errors": ["Where 17 saddles from the same search were set against experiments, mostly for small molecules on silicon and metals, r²SCAN+rVV10's energy from the gas was off by 0.38 eV on average (70% of their mean size), and too low in 16. Against seven measured activation energies of eliminations from silanes, halodisilanes and germanes in the gas, r²SCAN+rVV10 with zero-point terms was off by 0.18 eV on average (8%), and missed our mark on the changes between like reactions (0.28 eV off, or about 100% of their mean size). On those molecules ωB97M-V (7%) and CCSD(T) (5%) met our marks. The highest step of one atom's removal didn't predict the measured activation energies of eight whole etches of Si and SiO₂, and missed our mark. Three of those, all by halogens or their atoms, had a stage for which no path to a stable product was found, and the other five were off by 0.8 eV on average (about 80%). These checks, and any counts of repeated searches, are from calculations in our DFT code, another code. The quickest 26 of 28 steps that were searched afresh in both codes had the same sort of outcome, though in one a search found only a part of the path. Their r²SCAN+rVV10 barriers and other energies differed by a mean 0.018 eV (under 2%), and by at most 0.05 eV but for two reaction energies (0.13 and 0.28 eV), whose searches probably found different products. The other 2 weren't compared.", "In a random 44 steps with a whole barrier, a harder search from another seed moved that by a mean 0.04 eV (3%), and lowered no highest saddle by over 0.05 eV, but in two it found only a barrier 0.3 or 0.5 eV (5 or 48%) higher. Of eight with a partial or stray path, it lowered one by 1.05 eV (75% of those barriers' mean). Of 11 with no barrier, it gave a saddle in one. ", "Energies are electronic ones, extrapolated to no smearing, with no zero-point, thermal or entropy terms and no spin–orbit coupling. They hold for this slab and coverage, and the slab's size wasn't varied for this case.", "A lower adsorbed form may still lie nearby. "], "doubts": ["This is one patch of 1.2 nm² of one glass, whose sites differ from each other and from other patches'. Its top has tetrahedra that share an edge, which may be unusually reactive.", "Some of these results are doubtful; see the notes after them."], "reacting_bonds": {"mechanism_searched": "The reacting Si atom gains F, and the N atom from which it parts gains H. The proton goes by way of H₂O, which takes it and gives up one of its own.", "site_and_mechanism": "by a relay", "bonds_to_form": ["Si62–F106", "O108–H107", "N94–H109"], "bonds_to_break": ["F106–H107", "O108–H109", "Si62–N94"]}, "outcome": "Two saddles were found on the path.", "values": [{"quantity": "barrier, for a part of the step", "definition": "The energy of saddle 2 less that of the adsorbed complex. It's the path's largest rise from a minimum to a later saddle. The path itself starts 0.52 eV above the latter, and no barrier between those two was calculated.", "eV": {"r²SCAN+rVV10": 1.13, "HSE06-D3(BJ)": 1.33, "rev-vdW-DF2": 1.11, "RPBE": 1.4}, "agreement": "The slab's 3 methods with dispersion span 0.22 eV, or 19% of r²SCAN+rVV10's value.", "zero_point_term_to_add_eV": {"r²SCAN+rVV10": 0.05}}, {"quantity": "saddle's energy from the gas, for a part of the step", "definition": "The energy of saddle 2 less that of the reactants apart. It's negative where the saddle lies below the gas's level.", "eV": {"r²SCAN+rVV10": -0.61, "HSE06-D3(BJ)": -0.36, "rev-vdW-DF2": -0.57, "RPBE": 0.38}, "agreement": "The slab's 3 methods with dispersion agree on the sign, and span 0.25 eV, or 41% of r²SCAN+rVV10's value. RPBE, without dispersion, has the opposite sign to r²SCAN+rVV10.", "zero_point_term_to_add_eV": {"r²SCAN+rVV10": 0.24}}, {"quantity": "reverse barrier, for a part of the step", "definition": "The energy of saddle 2 less that of the path's end. It's the largest such rise on the way back from the path's end.", "eV": {"r²SCAN+rVV10": 1.42, "HSE06-D3(BJ)": 1.5, "rev-vdW-DF2": 1.31, "RPBE": 1.82}, "agreement": "The slab's 3 methods with dispersion span 0.19 eV, or 13% of r²SCAN+rVV10's value.", "zero_point_term_to_add_eV": {"r²SCAN+rVV10": 0.06}}, {"quantity": "adsorption energy", "definition": "The energy of the adsorbed complex less that of the reactants apart. It's negative where the gas binds, before it reacts. Only places near the reacting sites were searched.", "eV": {"r²SCAN+rVV10": -1.74, "HSE06-D3(BJ)": -1.69, "rev-vdW-DF2": -1.68, "RPBE": -1.02}, "agreement": "The slab's 3 methods with dispersion agree on the sign, and span 0.06 eV, or 3% of r²SCAN+rVV10's value. RPBE, without dispersion, has the same sign as r²SCAN+rVV10.", "zero_point_term_to_add_eV": {"r²SCAN+rVV10": 0.19}}, {"quantity": "reaction energy", "definition": "The energy of the products apart less that of the reactants apart. It's negative where the step releases energy. The surface after was relaxed from this path's end, and may not be in its lowest form.", "eV": {"r²SCAN+rVV10": -1.01, "HSE06-D3(BJ)": -0.89, "rev-vdW-DF2": -0.92, "RPBE": -1.11}, "agreement": "The slab's 3 methods with dispersion agree on the sign, and span 0.12 eV, or 12% of r²SCAN+rVV10's value. RPBE, without dispersion, has the same sign as r²SCAN+rVV10.", "zero_point_term_to_add_eV": {"r²SCAN+rVV10": 0.03}}, {"quantity": "reaction energy before anything leaves", "definition": "The energy of the path's end less that of the reactants apart.", "eV": {"r²SCAN+rVV10": -2.03, "HSE06-D3(BJ)": -1.86, "rev-vdW-DF2": -1.88, "RPBE": -1.43}, "agreement": "The slab's 3 methods with dispersion agree on the sign, and span 0.17 eV, or 8% of r²SCAN+rVV10's value. RPBE, without dispersion, has the same sign as r²SCAN+rVV10.", "zero_point_term_to_add_eV": {"r²SCAN+rVV10": 0.18}}, {"quantity": "desorption energy of what leaves", "definition": "The energy of the products apart less that of the path's end. It includes the surface's relaxation afterwards, and no barrier to it was searched for.", "eV": {"r²SCAN+rVV10": 1.03, "HSE06-D3(BJ)": 0.97, "rev-vdW-DF2": 0.96, "RPBE": 0.32}, "agreement": "The slab's 3 methods with dispersion agree on the sign, and span 0.07 eV, or 7% of r²SCAN+rVV10's value. RPBE, without dispersion, has the same sign as r²SCAN+rVV10.", "zero_point_term_to_add_eV": {"r²SCAN+rVV10": -0.14}}], "notes": ["Where two minima follow each other on the path, the saddle between them wasn't located. They can differ in conformation or in bonding.", "A separate search over sites and conformers found no product of this equation alone that lies more than 0.05 eV below this path's.", "No rate is given, since the barrier or the vibrations that were calculated don't support one."], "states": {"about": "All of these are r²SCAN+rVV10's, unless a key names another method. An atom's number is its place in the cell, and a bonded neighbour is any atom within about 1.3 times the sum of the covalent radii, which at a saddle can be a mere contact. Energies count from the surface before the step, with any arriving gas far away. An imaginary wavenumber is from DFT's curvature along a direction that the optimiser's model gave, so its size is roughly a lower limit. Stiff vibrations are the harmonic ones above 1300 cm⁻¹, of the atoms around the reacting bonds alone. A slab's gap and edges are those of the whole thin slab at its k-points, surface states and underside included, so they aren't the material's own. Where a molecule has no bound empty level, its LUMO is a state of its box. The dipole is the whole cell's, and is positive where its positive end is on top. Bader's charges are from VASP's smooth valence density, in basins that critic2 found, and in tests lay up to 0.23 e from those of our DFT code (about 6% of Si's, and 10% of H's). ", "in_order": [{"state": "the surface before the step", "is": "a minimum", "lengths_Å": {"Si62–N94": 1.71}, "stiff_vibrations_per_cm": [1531, 3521, 3554, 3645], "bonded_neighbours_Å": {"Si62": "N68 1.71, N94 1.71, N56 1.81, N48 1.85", "N94": "H95 1.01, H96 1.01, Si62 1.71"}, "bader_charges_e": {"Si62": 3.07, "N94": -1.69}, "gap_eV": {"r²SCAN+rVV10": 3.74, "HSE06-D3(BJ)": 4.34}, "band_edges_from_the_vacuum_eV": {"r²SCAN+rVV10": {"highest_filled": -4.52, "lowest_empty": -0.78}, "HSE06-D3(BJ)": {"highest_filled": -5.17, "lowest_empty": -0.83}}, "dipole_e_Å": 0.48}, {"state": "the first arriving gas", "is": "a molecule of HF", "lengths_Å": {"F106–H107": 0.92}, "stiff_vibrations_per_cm": [4055], "bonded_neighbours_Å": {"F106": "H107 0.92", "H107": "F106 0.92"}, "bader_charges_e": {"F106": -0.77, "H107": 0.77}, "homo_lumo_gap_eV": {"r²SCAN+rVV10": 9.72, "HSE06-D3(BJ)": 10.73}}, {"state": "the second arriving gas", "is": "a molecule of H₂O", "lengths_Å": {"O108–H109": 0.96}, "stiff_vibrations_per_cm": [1629, 3778, 3882], "bonded_neighbours_Å": {"O108": "H109 0.96, H110 0.96", "H109": "O108 0.96"}, "bader_charges_e": {"O108": -1.25, "H109": 0.62}, "homo_lumo_gap_eV": {"r²SCAN+rVV10": 7.19, "HSE06-D3(BJ)": 7.95}}, {"state": "the adsorbed complex", "is": "a minimum off the path, the lowest that was found with the gas whole, which may lie at another site", "energy_eV": -1.74, "lengths_Å": {"O108–H107": 1.36, "F106–H107": 1.03, "O108–H109": 0.99, "H110–N72": 1.74, "H109–N103": 1.87}, "bonded_neighbours_Å": {"N72": "H90 1.01, Si69 1.76, Si59 1.78", "N103": "H105 1.02, H104 1.02, Si71 1.74", "F106": "H107 1.03", "H107": "F106 1.03", "O108": "H109 0.99, H110 1.00", "H109": "O108 0.99", "H110": "O108 1.00"}, "bader_charges_e": {"N72": -1.93, "N103": -1.64, "F106": -0.82, "H107": 0.74, "O108": -1.33, "H109": 0.65, "H110": 0.65, "sum over the atoms from the gas": -0.1}, "gap_eV": {"r²SCAN+rVV10": 3.89, "HSE06-D3(BJ)": 4.61}, "dipole_e_Å": 0.06}, {"state": "the path's start", "is": "a minimum", "energy_eV": -1.22, "lengths_Å": {"Si62–F106": 5.29, "O108–H107": 1.48, "N94–H109": 1.71, "F106–H107": 0.99, "O108–H109": 1.0, "Si62–N94": 1.75}}, {"state": "saddle 1", "is": "a saddle", "energy_eV": -0.94, "lengths_Å": {"Si62–F106": 5.71, "O108–H107": 1.27, "N94–H109": 1.15, "F106–H107": 1.08, "O108–H109": 1.37, "Si62–N94": 1.8}, "angles_deg": {"H107–F106–Si62": 30, "N94–Si62–F106": 39, "F106–H107–O108": 176, "H109–O108–H107": 133, "O108–H109–N94": 177, "Si62–N94–H109": 122}, "bonded_neighbours_Å": {"Si62": "N68 1.70, N56 1.79, N94 1.80, N48 1.83", "N94": "H96 1.02, H95 1.05, H109 1.15, Si62 1.80", "F106": "H107 1.08", "H107": "F106 1.08", "O108": "H110 0.96", "H109": "N94 1.15"}, "bader_charges_e": {"Si62": 3.05, "N94": -1.62, "F106": -0.82, "H107": 0.72, "O108": -1.31, "H109": 0.59}, "gap_eV": {"r²SCAN+rVV10": 3.73, "HSE06-D3(BJ)": 4.56}, "dipole_e_Å": 0.1}, {"state": "intermediate 1", "is": "a minimum", "energy_eV": -0.95, "lengths_Å": {"Si62–F106": 5.8, "O108–H107": 1.17, "N94–H109": 1.08, "F106–H107": 1.16, "O108–H109": 1.53, "Si62–N94": 1.82}}, {"state": "intermediate 2", "is": "a minimum", "energy_eV": -1.34, "lengths_Å": {"Si62–F106": 3.55, "O108–H107": 0.98, "N94–H109": 1.16, "F106–H107": 3.77, "O108–H109": 3.02, "Si62–N94": 1.78}, "other_bonds_since_the_reactants": "F106–H109 formed"}, {"state": "saddle 2", "is": "a saddle", "energy_eV": -0.61, "lengths_Å": {"Si62–F106": 2.38, "O108–H107": 0.98, "N94–H109": 1.03, "F106–H107": 3.57, "O108–H109": 1.9, "Si62–N94": 1.87}, "angles_deg": {"H107–F106–Si62": 74, "N94–Si62–F106": 67, "F106–H107–O108": 75, "H109–O108–H107": 97, "O108–H109–N94": 152, "Si62–N94–H109": 114}, "bonded_neighbours_Å": {"Si62": "N68 1.71, N56 1.83, N48 1.85, N94 1.87", "N94": "H96 1.02, H109 1.03, H95 1.04, Si62 1.87", "F106": "none", "H107": "O108 0.98", "O108": "H110 0.97, H107 0.98", "H109": "N94 1.03"}, "bader_charges_e": {"Si62": 3.03, "N94": -1.51, "F106": -0.82, "H107": 0.62, "O108": -1.31, "H109": 0.57}, "gap_eV": {"r²SCAN+rVV10": 3.62, "HSE06-D3(BJ)": 4.34}, "dipole_e_Å": 0.43}, {"state": "intermediate 3", "is": "a minimum", "energy_eV": -1.36, "lengths_Å": {"Si62–F106": 1.65, "O108–H107": 0.98, "N94–H109": 1.03, "F106–H107": 3.23, "O108–H109": 1.9, "Si62–N94": 2.1}}, {"state": "the path's end", "is": "a minimum", "energy_eV": -2.03, "lengths_Å": {"Si62–F106": 1.63, "O108–H107": 0.96, "N94–H109": 1.02, "F106–H107": 2.26, "O108–H109": 3.3, "Si62–N94": 3.9}, "bonded_neighbours_Å": {"Si62": "F106 1.63, N68 1.69, N56 1.78, N48 1.81", "N94": "H95 1.02, H109 1.02, H96 1.02", "F106": "Si62 1.63", "H107": "O108 0.96", "O108": "H107 0.96, H110 0.98", "H109": "N94 1.02"}, "bader_charges_e": {"Si62": 3.1, "N94": -1.28, "F106": -0.87, "H107": 0.62, "O108": -1.31, "H109": 0.42}, "gap_eV": {"r²SCAN+rVV10": 3.87, "HSE06-D3(BJ)": 4.63}, "dipole_e_Å": 0.18}, {"state": "the surface after the step", "is": "a minimum", "lengths_Å": {"Si62–F106": 1.61}, "stiff_vibrations_per_cm": [3566], "bonded_neighbours_Å": {"Si62": "F106 1.61, N68 1.70, N56 1.78, N48 1.82", "F106": "Si62 1.61"}, "bader_charges_e": {"Si62": 3.11, "F106": -0.86}, "gap_eV": {"r²SCAN+rVV10": 3.86, "HSE06-D3(BJ)": 4.54}, "band_edges_from_the_vacuum_eV": {"r²SCAN+rVV10": {"highest_filled": -4.74, "lowest_empty": -0.88}, "HSE06-D3(BJ)": {"highest_filled": -5.39, "lowest_empty": -0.85}}, "dipole_e_Å": 0.33}, {"state": "the first leaving gas", "is": "a molecule of H₂O", "lengths_Å": {"O108–H107": 0.96}, "stiff_vibrations_per_cm": [1637, 3786, 3889], "bonded_neighbours_Å": {"H107": "O108 0.96", "O108": "H110 0.96, H107 0.96"}, "bader_charges_e": {"H107": 0.63, "O108": -1.25}, "homo_lumo_gap_eV": {"r²SCAN+rVV10": 7.19, "HSE06-D3(BJ)": 7.96}}, {"state": "the second leaving gas", "is": "a molecule of NH₃", "lengths_Å": {"N94–H109": 1.01}, "stiff_vibrations_per_cm": [1664, 1665, 3452, 3573, 3576], "bonded_neighbours_Å": {"N94": "H95 1.01, H109 1.01, H96 1.01", "H109": "N94 1.01"}, "bader_charges_e": {"N94": -1.24, "H109": 0.41}, "homo_lumo_gap_eV": {"r²SCAN+rVV10": 6.21, "HSE06-D3(BJ)": 6.75}}]}, "structures": {"about": "Positions in Å of the reacting groups and the atoms that hold them, with the vacuum along +z. The minima and saddles are r²SCAN+rVV10's. The slab is periodic in its plane, so two bonded atoms may be printed a cell apart.", "the path's start": "N48 7.78 2.47 11.47; N56 4.74 1.27 12.25; Si62 6.46 1.74 12.53; N68 7.39 0.36 12.89; N94 6.29 2.76 13.95; H95 7.15 3.29 14.11; H96 6.18 2.15 14.76; F106 4.46 6.21 14.55; H107 4.23 5.26 14.68; O108 3.97 3.82 14.85; H109 4.83 3.45 14.50; H110 3.29 3.40 14.29", "saddle 1": "N48 7.77 2.47 11.47; N56 4.73 1.28 12.24; Si62 6.44 1.72 12.48; N68 7.38 0.37 12.88; N94 6.35 2.67 14.01; H95 7.31 3.08 14.16; H96 6.22 1.99 14.77; F106 4.49 6.67 14.55; H107 4.48 5.59 14.55; O108 4.52 4.32 14.48; H109 5.53 3.44 14.21; H110 3.69 3.86 14.65", "saddle 2": "N48 7.81 2.43 11.46; N56 4.78 1.31 12.28; Si62 6.51 1.78 12.61; N68 7.40 0.35 12.87; N94 6.31 2.13 14.43; H95 7.26 2.46 14.69; H96 6.08 1.27 14.93; F106 6.60 4.10 13.14; H107 3.40 2.96 14.22; O108 3.81 3.36 15.01; H109 5.59 2.84 14.64; H110 3.42 4.25 14.95", "the path's end": "N48 7.75 2.45 11.44; N56 4.72 1.26 12.20; Si62 6.43 1.71 12.44; N68 7.36 0.38 12.90; N94 5.00 -0.30 15.46; H95 5.00 -0.59 16.43; H96 4.02 -0.17 15.21; F106 6.23 2.69 13.73; H107 4.28 3.05 14.83; O108 3.59 3.38 15.41; H109 5.40 0.63 15.45; H110 3.08 4.00 14.84"}, "notes_on_the_results": {"doubts": ["F106–H107 parted between intermediate 1 and intermediate 2, where no saddle was located, so the saddles given are those of other parts of the step.", "Si62–N94 parted between intermediate 3 and the path's end, where no saddle was located, so the saddles given are those of other parts of the step.", "The path's start lies 0.52 eV above the adsorbed complex. No path up to it was converged, so a higher saddle may lie there."]}, "run_times": ["search for the step's paths with the learned potential PET-MAD and D3(BJ), 2 runs (110 atoms): 12,479 to 16,935 s each on 16 vCPUs (AMD EPYC).", "starts for a second search with the learned potential PET-MAD and D3(BJ), 2 runs (110 atoms): 271 to 360 s each on 8 vCPUs (AMD EPYC).", "searches for saddles and their ends with a learned potential, and not DFT, 2 runs (110 atoms): 134 to 150 s each on one shared H100.", "search for the lowest product with the learned potential PET-MAD and D3(BJ), 2 runs (107 to 110 atoms): 300 to 353 s each on 16 vCPUs (AMD EPYC).", "r²SCAN+rVV10 relaxation in VASP, with the learned potential PET-MAD choosing the steps, 18 runs (103 to 110 atoms): 186 to 579 s each on 32 vCPUs (AMD EPYC, Intel Xeon).", "r²SCAN+rVV10 single point in VASP, after a rough start in RPBE, 25 runs (103 to 110 atoms): 155 to 277 s each on 32 vCPUs (AMD EPYC, Intel Xeon).", "r²SCAN+rVV10 relaxation of a molecule in VASP, with the learned potential PET-MAD choosing the steps, 7 runs (2 to 4 atoms): 70 to 125 s each on 8 vCPUs (AMD EPYC).", "r²SCAN+rVV10 single point of a molecule in VASP, after a rough start in RPBE, 7 runs (2 to 4 atoms): 83 to 98 s each on 8 vCPUs (AMD EPYC, Intel Xeon).", "first guesses at the step's saddles with the learned potential PET-MAD and D3(BJ) (107 atoms): 371 s on 16 vCPUs (AMD EPYC).", "relaxations with a learned potential, and not DFT (103 atoms): 22 s on one shared H100.", "checks of the proposed structures with the learned potential PET-MAD and D3(BJ) (107 atoms): 44 s on 8 vCPUs (Intel Xeon).", "rev-vdW-DF2 single point of a molecule in VASP, after a rough start in RPBE, 6 runs (2 to 4 atoms): 32 to 41 s each on 8 vCPUs (AMD EPYC, Intel Xeon).", "RPBE single point of a molecule in VASP, after a rough start in RPBE, 6 runs (2 to 4 atoms): 18 to 21 s each on 8 vCPUs (AMD EPYC, Intel Xeon).", "HSE06-D3(BJ) single point of a molecule in VASP, after a rough start in RPBE, 6 runs (2 to 4 atoms): 25 to 33 s each on 8 vCPUs (AMD EPYC, Intel Xeon).", "rev-vdW-DF2 single point in VASP, after a rough start in RPBE, 8 runs (103 to 110 atoms): 92 to 189 s each on 16 vCPUs (AMD EPYC, Intel Xeon).", "RPBE single point in VASP, after a rough start in RPBE, 8 runs (103 to 110 atoms): 75 to 181 s each on 16 vCPUs (AMD EPYC, Intel Xeon).", "HSE06-D3(BJ) single point in VASP, after a rough start in RPBE, 8 runs (103 to 110 atoms): 155 to 285 s each on 32 vCPUs (AMD EPYC, Intel Xeon).", "r²SCAN+rVV10 force constants by finite differences in VASP, 8 runs (103 to 110 atoms): 1,731 to 4,364 s each on 32 vCPUs (AMD EPYC, Intel Xeon).", "r²SCAN+rVV10 force constants by finite differences in VASP, 6 runs (2 to 4 atoms): 263 to 589 s each on 8 vCPUs (AMD EPYC, Intel Xeon).", "single points on a second search's paths with the learned potential PET-MAD and D3(BJ) (110 atoms): 141 s on 4 vCPUs (AMD EPYC).", "r²SCAN+rVV10 search for saddles and their ends in VASP, with the learned potential PET-MAD choosing the steps (110 atoms): 4,648 s on 32 vCPUs (AMD EPYC).", "search for adsorbed complexes with the learned potential PET-MAD and D3(BJ), 3 runs (110 atoms): 993 to 1,145 s each on 16 vCPUs (AMD EPYC)."]}